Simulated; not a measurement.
{"formula": "ScSi", "space_group": "Pnma", "property": "electron–phonon coupling and superconductivity", "method": {"name": "Harmonic phonons and their coupling to the electrons by linear response in r²SCAN, without spin–orbit coupling, and then the isotropic Eliashberg equations, with an assumed μ* of 0.13, the conventional value (arXiv:cond-mat/9604124), which we take at the phonons' root mean square energy", "program": "dft", "known_error": "In our tests on 39 superconductors it gave 0.3 to 5.5 times the measured transition temperature, and typically 1.3 times, on 20 its λ was typically 1.5 times the value inferred from experiment, and a few metals that hardly superconduct, or don't, got transitions of up to 12 K."}, "notes": ["The mesh of phonons stands for a supercell 13 Å wide. The electrons' smearing of 0.4 eV, with which the phonons were calculated, can hide a weak charge-density wave. For the sums over the Fermi surface, the phonons and their coupling were interpolated onto a much denser mesh.", "A transition temperature of zero means that none was found down to 0.1 K."], "caution": "Some of these results are doubtful; see the notes after them.", "values": {"electron_phonon_coupling_lambda": 0.22, "lambda_by_the_element_that_moves": {"Sc": 0.12, "Si": 0.1}, "three_lowest_branches_share_of_lambda_percent": 17, "most_strongly_coupled_share_of_the_zone_that_gives_half_of_lambda_percent": 42, "superconducting_temperature_K": 0.0, "superconducting_temperature_at_other_mu_star_K": {"0.10": 0, "0.16": 0}, "superconducting_temperature_anisotropic_K": 0.0, "sommerfeld_coefficient_with_phonon_enhancement_mJ_per_K2_per_mol_of_formula_units": 2.6, "states_of_both_spins_at_fermi_level_per_eV_per_atom": 0.45, "plasma_energy_eV": 3.7, "root_mean_square_fermi_speed_1e6_m_per_s": 0.46, "coupling_weighted_logarithmic_mean_phonon_energy_meV": 28, "coupling_weighted_root_mean_square_phonon_energy_meV": 32, "lambda_times_mean_square_phonon_energy_meV2": 220, "phonon_energy_below_which_half_of_lambda_lies_meV": 27, "highest_phonon_energy_meV": 50}, "structure": {"cell": {"a": 7.393, "b": 3.662, "c": 5.336}, "sites": [["Sc", "4c", 0.1803, 0.25, 0.1178], ["Si", "4c", 0.0396, 0.25, 0.6368]], "relaxed_in": "r²SCAN", "starting_structure": "a calculated one from the Alexandria database"}, "ground_state": {"method": "r²SCAN", "program": "dft", "energy_above_hull_meV_per_atom": 6, "magnetic_order": "none"}, "notes_on_the_results": {"notes": ["With an eighth of the points on the mesh for the Fermi surface, λ comes out within 1%. The full mesh's density of states is within 3% of the converged one. The phonons' own mesh wasn't refined. At q = (0, 0, 0.5), q = (0, 0.5, 0), q = (0, 0.5, 0.5), q = (0.5, 0, 0), q = (0.5, 0, 0.5) and q = (0.5, 0.5, 0.5) in the reciprocal axes of the cell that is given, where a distortion would double the primitive cell, the phonons are merely interpolated, so an instability there could be missed.", "The remaining notes are on the crystal's structure and ground state.", "The crystal lies 6 meV per atom above another structure of this formula, one from the Materials Project in space group Cmcm."]}, "run_times": {"this_property": ["r²SCAN single point, 2 runs (8 atoms): 8 s (105 k-points) and 19 s (600 k-points) on 4 vCPUs (Intel Xeon).", "r²SCAN relaxation (8 atoms, 280 k-points, 2 steps): 6 s on 16 vCPUs (Intel Xeon).", "r²SCAN DFPT electron–phonon coupling with its ground state, Boltzmann resistivity and Eliashberg equations (8 atoms, 486 k-points, 18-point q-mesh, 3,888-point fine k- and q-mesh): 36 min on 60 vCPUs (Intel Xeon).", "Together these used 36 vCPU-hours."]}}